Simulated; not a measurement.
{"material": "Pm-3m PrCd(100) on Im-3m Na(110)", "family": "joints between two conductors", "design": {"substrate": "Na", "film": "PrCd", "fit": 1}, "method": "One abrupt interface between two stoichiometric slabs in vacuum, at 0 K, with the film strained to the substrate. Indices are on the axes of each space group's standard setting. Each crystal was relaxed beforehand in r²SCAN+rVV10 in VASP. The learned potential PET-MAD ranked its faces and endings, and with D3 chose the arrangement, and but for magnetic metals and some other magnets set the film's thinning and inner displacements and each slab's far face, which DFT holds as they are. r²SCAN+rVV10 in our DFT code (PAW, 480 eV, dipole correction) relaxed up to 6 Å on each side of the interface, and the same atoms of each slab alone, for up to three pairs of endings. The values are those of the pair with the highest work of separation less the cost of its two cuts, which is the potential's less what the bare slabs gain in DFT.", "check_against_measurements": {"summary": "The works were compared with published values for 30 pairs. The 6 pairs of solid elements, whose values rest on estimated surface energies, were 0.27 J/m² off (root mean square), but the 24 of a metal on a carbide, nitride or boride, mostly measured as liquid drops and then raised by 28% (the median by which the solid metals' calculated surface energies exceed their liquids' measured surface tensions), were 1.3 J/m² too high on average, and their differences hardly beat predicting none (1.15 against 1.26 J/m²). The work functions of 41 faces, nearly all of elements, were 0.31 eV off, and 0.11 eV too low on average. Works between other compounds, and the distance, are unchecked. About a fifth of the library was added after this comparison: most of its magnets, ordered alloys and semimetals, every crystal of over 24 atoms, and those with Pr, Nd or a noble gas.", "properties": {"work of separation": {"bar": "missed, with an error in a change of 1.18 J/m², against a bar of 0.45 and 1.44 for predicting no change", "least_change_taken_as_resolved": "1.45 J/m²"}, "contact potential": {"bar": "missed, with an error in a change of 0.41 eV, against a bar of 0.30 and 0.82 for predicting no change", "least_change_taken_as_resolved": "0.45 eV"}}}, "warnings": ["The 4f electrons of Pr are held in the core, as for a trivalent atom, by pslibrary's PAW files with an added f projector that was set by agreement with VASP.", "Nothing tests how far the two crystals would react in time, or whether this interface could be grown. Other faces, endings or oxygen contents can give very different values."], "caution": "Some of these results are doubtful; see the notes after them.", "substrate": {"formula": "Na", "space_group": "Im-3m", "lattice_lengths_A": [4.183, 4.183, 4.183], "face": "(110)", "cells_in_the_ending": 1, "outer_planes_before_relaxing": "Na, Na at 3.0 Å", "bare_work_function_eV": 2.89}, "film": {"formula": "PrCd", "space_group": "Pm-3m", "lattice_lengths_A": [3.85, 3.85, 3.85], "face": "(100)", "cells_in_the_ending": 1, "outer_planes_before_relaxing": "Cd, Pr at 1.9 Å", "on_the_relaxed_bare_face": "each element's outermost atom lies at a depth of 0.0 Å for Cd and 1.9 Å for Pr", "note": "The lattice lengths are the unstrained crystal's, and the bare levels the strained film's.", "bare_work_function_eV": 3.97}, "fit": "10 cells of PrCd(100) on 12 of Na(110), with [011] along [1-1-1], in 148.5 Å² and 108 atoms; the film is strained by +1.2% and −1.0% in the plane and −0.2% along its normal", "values": {"work_of_separation_J_per_m2": 1.09, "shortest_distance_across_A": 3.01, "contact_potential_eV": 1.07}, "standard_errors": {}, "definitions": {"work_of_separation_J_per_m2": "The energy to part the interface into two relaxed slabs, with the film still strained.", "shortest_distance_across_A": "The shortest distance between an atom of the substrate and one of the film.", "contact_potential_eV": "The film's work function less the substrate's, on the bare faces that join."}, "search": ["the learned potential PET-MAD, with D3's dispersion, relaxed 32 placings of 2 pairs of endings, and has a work of separation of 0.99 J/m² for this one", "PrCd ends, before relaxing and in one cell of its face, in Cd, Pr at 1.9 Å", "the potential has no spin, and was given La in place of Pr"], "other_endings": ["in the same DFT with PrCd ending in Pr, Cd at 1.9 Å, which ranks 0.21 J/m² behind: contact potential −0.01 eV and work of separation 0.84 J/m², with a bare work function of 2.88 eV for PrCd and Pr–Na nearest across (its joined cell's furthest atom, of Na, moved 1.75 Å; less sure, for a rearranged joined cell)"], "bonding": "shortest distance across 3.01 Å (Cd–Na, the film's atom first); contacts within 1.17 times their covalent radii and 0.7 Å of both atoms' shortest: Cd–Na 22.2 per nm² at 3.01–3.60 Å, Pr–Na 0.7 per nm² at 3.68 Å", "structure": {"cell_A": [[-10.869, 0.0, 0.0], [-2.415, -13.663, 0.0], [0.0, 0.0, 33.6]], "symbols": "Na Na Na Na Na Na Na Na Na Na Na Na Na Na Na Na Na Na Na Na Na Na Na Na Na Na Na Na Na Na Na Na Na Na Na Na Na Na Na Na Na Na Na Na Na Na Na Na Pr Cd Pr Cd Pr Cd Pr Cd Pr Cd Pr Cd Pr Cd Pr Cd Pr Cd Pr Cd Pr Cd Pr Cd Pr Cd Pr Cd Pr Cd Pr Cd Pr Cd Pr Cd Pr Cd Pr Cd Pr Cd Pr Cd Pr Cd Pr Cd Pr Cd Pr Cd Pr Cd Pr Cd Pr Cd Pr Cd", "substrate_atoms": 48, "positions_from_the_learned_potential_A": [[-9.66, -8.54, 6.51], [-10.87, -10.25, 9.47], [-9.78, -8.55, 12.43], [-11.77, -9.21, 15.57], [-6.04, -8.54, 6.51], [-7.24, -10.25, 9.47], [-6.19, -8.54, 12.51], [-9.27, -11.03, 15.35], [-7.24, -5.12, 6.51], [-8.45, -6.84, 9.47], [-7.26, -5.13, 12.4], [-8.3, -7.11, 15.29], [-8.45, -1.71, 6.51], [-9.66, -3.42, 9.47], [-8.5, -1.75, 12.23], [-9.72, -3.21, 15.44], [-2.41, -8.54, 6.51], [-3.62, -10.25, 9.47], [-2.51, -8.57, 12.39], [-5.74, -10.12, 15.72], [-3.62, -5.12, 6.51], [-4.83, -6.84, 9.47], [-3.53, -5.07, 12.61], [-3.93, -7.38, 15.41], [-4.83, -1.71, 6.51], [-6.04, -3.42, 9.47], [-4.93, -1.87, 12.5], [-5.91, -4.34, 15.53], [-8.45, -11.96, 6.51], [-7.24, -0.01, 9.47], [-8.33, -12.04, 12.23], [-7.6, -0.74, 15.36], [-10.87, -5.12, 6.51], [-12.08, -6.84, 9.47], [-10.8, -5.1, 12.3], [-1.09, -5.64, 15.45], [-1.21, -1.71, 6.51], [-2.41, -3.42, 9.47], [-1.16, -1.63, 12.45], [-2.51, -2.28, 15.53], [-4.83, -11.96, 6.51], [-3.62, -0.01, 9.47], [-4.77, -11.88, 12.38], [-6.77, -13.35, 15.14], [-12.08, -11.96, 6.51], [-10.87, -0.01, 9.47], [-11.83, -11.9, 12.51], [-2.83, -12.71, 15.19], [-5.5, -9.9, 27.09], [-2.79, -9.89, 25.29], [-5.5, -9.89, 23.24], [-2.81, -9.69, 21.28], [-5.53, -9.93, 19.32], [-2.93, -10.39, 17.42], [-5.63, -4.43, 27.09], [-2.91, -4.43, 25.29], [-5.63, -4.43, 23.24], [-2.82, -4.63, 21.2], [-5.65, -4.37, 19.51], [-3.31, -4.5, 17.36], [-2.85, -7.17, 27.09], [-11.0, -7.16, 25.29], [-2.85, -7.16, 23.24], [-11.25, -7.08, 21.19], [-2.81, -7.31, 18.93], [-10.47, -7.17, 17.62], [-10.94, -9.9, 27.09], [-8.22, -9.89, 25.29], [-10.94, -9.89, 23.24], [-8.24, -10.16, 21.21], [-10.99, -9.94, 19.28], [-8.23, -9.32, 17.6], [-2.97, -1.7, 27.09], [-11.12, -1.7, 25.29], [-2.97, -1.7, 23.24], [-10.99, -1.86, 21.26], [-2.91, -1.77, 19.37], [-0.27, -1.21, 17.42], [-11.06, -4.43, 27.09], [-8.34, -4.43, 25.29], [-11.06, -4.43, 23.24], [-8.52, -4.19, 21.21], [-11.2, -4.3, 19.0], [-8.29, -4.88, 17.62], [-8.28, -7.17, 27.09], [-5.56, -7.16, 25.29], [-8.28, -7.16, 23.24], [-5.29, -7.18, 21.23], [-8.28, -7.13, 19.98], [-5.99, -7.06, 17.63], [-2.73, -12.63, 27.09], [-10.88, -12.63, 25.29], [-2.73, -12.63, 23.24], [-10.61, -12.68, 21.19], [-2.69, -12.64, 19.78], [-11.39, -12.5, 17.32], [-8.4, -1.7, 27.09], [-5.69, -1.7, 25.29], [-8.4, -1.7, 23.24], [-5.74, -1.45, 21.17], [-8.34, -1.68, 19.0], [-5.4, -1.88, 17.31], [-8.16, -12.63, 27.09], [-5.44, -12.63, 25.29], [-8.16, -12.63, 23.24], [-5.7, -12.66, 21.2], [-8.2, -12.59, 18.79], [-5.02, -12.73, 17.53]], "relaxed_positions_A": [[-9.66, -8.54, 6.51], [-10.87, -10.25, 9.47], [-9.74, -8.59, 12.39], [-11.76, -9.22, 15.54], [-6.04, -8.54, 6.51], [-7.24, -10.25, 9.47], [-6.14, -8.49, 12.44], [-9.31, -11.14, 15.33], [-7.24, -5.12, 6.51], [-8.45, -6.84, 9.47], [-7.26, -5.1, 12.38], [-8.31, -7.12, 15.38], [-8.45, -1.71, 6.51], [-9.66, -3.42, 9.47], [-8.5, -1.73, 12.21], [-9.77, -3.23, 15.37], [-2.41, -8.54, 6.51], [-3.62, -10.25, 9.47], [-2.48, -8.6, 12.34], [-5.73, -10.11, 15.73], [-3.62, -5.12, 6.51], [-4.83, -6.84, 9.47], [-3.54, -5.09, 12.5], [-3.91, -7.35, 15.41], [-4.83, -1.71, 6.51], [-6.04, -3.42, 9.47], [-4.92, -1.83, 12.43], [-5.86, -4.29, 15.54], [-8.45, -11.96, 6.51], [-7.24, -0.01, 9.47], [-8.32, -12.01, 12.18], [-7.63, -0.82, 15.41], [-10.87, -5.12, 6.51], [-12.08, -6.84, 9.47], [-10.79, -5.15, 12.25], [-1.13, -5.61, 15.43], [-1.21, -1.71, 6.51], [-2.41, -3.42, 9.47], [-1.18, -1.67, 12.42], [-2.54, -2.28, 15.57], [-4.83, -11.96, 6.51], [-3.62, -0.01, 9.47], [-4.75, -11.89, 12.39], [-6.8, -13.37, 15.16], [-12.08, -11.96, 6.51], [-10.87, -0.01, 9.47], [-11.87, -11.94, 12.44], [-2.79, -12.72, 15.34], [-5.52, -9.9, 27.02], [-2.81, -9.89, 25.22], [-5.52, -9.89, 23.17], [-2.83, -9.76, 21.31], [-5.54, -9.89, 19.4], [-2.93, -10.27, 17.5], [-5.64, -4.43, 27.02], [-2.93, -4.43, 25.22], [-5.64, -4.43, 23.17], [-2.87, -4.61, 21.22], [-5.68, -4.39, 19.5], [-3.25, -4.51, 17.49], [-2.87, -7.17, 27.02], [-11.02, -7.16, 25.22], [-2.87, -7.16, 23.17], [-11.18, -7.05, 21.21], [-2.84, -7.28, 19.07], [-10.62, -7.17, 17.62], [-10.96, -9.9, 27.02], [-8.24, -9.89, 25.22], [-10.96, -9.89, 23.17], [-8.26, -10.09, 21.25], [-10.99, -9.91, 19.35], [-8.27, -9.46, 17.59], [-2.99, -1.7, 27.02], [-11.14, -1.69, 25.22], [-2.99, -1.69, 23.17], [-11.02, -1.8, 21.28], [-2.95, -1.74, 19.41], [-0.26, -1.32, 17.51], [-11.08, -4.43, 27.02], [-8.36, -4.43, 25.22], [-11.08, -4.43, 23.17], [-8.51, -4.3, 21.27], [-11.16, -4.33, 19.13], [-8.3, -4.79, 17.59], [-8.3, -7.17, 27.02], [-5.58, -7.16, 25.22], [-8.3, -7.16, 23.17], [-5.39, -7.17, 21.27], [-8.3, -7.14, 19.74], [-5.92, -7.05, 17.63], [-2.75, -12.63, 27.02], [-10.9, -12.62, 25.22], [-2.75, -12.62, 23.17], [-10.7, -12.7, 21.22], [-2.72, -12.63, 19.66], [-11.28, -12.54, 17.46], [-8.42, -1.7, 27.02], [-5.7, -1.69, 25.22], [-8.42, -1.69, 23.17], [-5.74, -1.49, 21.21], [-8.35, -1.73, 19.16], [-5.44, -1.83, 17.43], [-8.18, -12.63, 27.02], [-5.46, -12.62, 25.22], [-8.18, -12.62, 23.17], [-5.65, -12.64, 21.23], [-8.19, -12.57, 18.96], [-5.13, -12.72, 17.58]], "largest_force_eV_per_A": 0.04}, "notes_on_the_results": {"warnings": ["The joined cell has rearranged, moving an atom of Na in Na by 2.2 Å, and another search could end elsewhere.", "In the joined cell, through much of the slab of PrCd, some distances between neighbours have changed by about 0.3 Å beyond any strain, so it may no longer have the structure that is named."]}, "run_times": ["structure search with the learned potential PET-MAD and D3 (108 atoms): 103 s on 16 vCPUs (AMD EPYC).", "r²SCAN+rVV10 relaxation of a slab in our DFT code, 3 runs (60 to 108 atoms): 354 to 2,374 s each on 16 vCPUs (AMD EPYC, Intel Xeon).", "r²SCAN+rVV10 single point of a slab in our DFT code, 3 runs (60 to 108 atoms): 221 to 906 s each on 16 vCPUs (AMD EPYC).", "r²SCAN+rVV10 relaxation of a slab in our DFT code, 2 runs (48 to 108 atoms): 41 to 400 s each on 16 vCPUs (AMD EPYC, Intel Xeon).", "r²SCAN+rVV10 single point of a slab in our DFT code, 2 runs (48 to 108 atoms): 39 to 175 s each on 16 vCPUs (AMD EPYC)."]}